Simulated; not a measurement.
{"formula": "Ti6V7", "space_group": "R-3m", "property": "orbital make-up of the electronic states", "method": {"name": "r²SCAN, with Löwdin's projections of the states", "program": "our DFT code", "known_error": "In our tests on 61 crystals, our DFT code and VASP agreed within 0.05 eV on a centre and 1 point on a share nine times in ten, but another choice of orbitals often changes a share by 10 to 60% of itself, and typically moves a centre by 0.1 eV, or by 0.3 for an early metal's d and 0.7 for a metal's p."}, "notes": ["Our DFT code projects the states on free atoms' orbitals, made orthogonal by Löwdin's method, and our own script averages over energy, so counts and shares are approximate.", "A shell's centre is the mean energy of the middle 80% of its filled states, over all its element's atoms, and its marks are the means around their 10% and 90% points. Its count includes its share of the bonds, so a formally empty shell has one too.", "Energies are from the Fermi level, and states are counted down to −17 eV. A shell may have gaps between its marks, so its centre is a mean and needn't be a level. Weight in a distant band can pull a mark far out, and the centre too.", "Densities of states are of both spins, and are converged to about 5%, except beside narrow peaks and in dips. Those at the Fermi level are averaged over about 0.1 eV, so beside a steep edge they take in its tail.", "The rest of the states lies in shells that aren't named, such as most elements' outer s, or in no orbital, as between the atoms. Most metals' empty p shells aren't projected on, so their neighbours' counts and shares take in part of that weight."], "values": {"filled_shells": {"Ti 3d": {"electrons_per_atom": 2.9, "centre_eV": -0.93, "lower_mark_eV": -2.5, "upper_mark_eV": -0.1}, "V 3d": {"electrons_per_atom": 4.1, "centre_eV": -1.12, "lower_mark_eV": -2.6, "upper_mark_eV": -0.2}}, "states_at_the_fermi_level_per_eV_per_atom": 1.69, "mean_states_per_eV_per_atom_in_ranges_from_the_fermi_level": {"−1.5 to 0 eV": 1.78, "−0.3 to 0 eV": 2.39, "0 to 0.3 eV": 1.29, "0 to 1.5 eV": 0.88}, "shares_at_the_fermi_level_percent": {"Ti 3d": 45, "V 3d": 41, "the rest": 13}, "states_at_the_fermi_level_per_eV_per_atom_of_its_element": {"Ti 3d": 1.66, "V 3d": 1.3}}, "structure": {"cell": {"a": 4.922, "c": 28.109}, "sites": [["Ti", "6c", 0, 0, 0.1665], ["Ti", "6c", 0, 0, 0.3512], ["Ti", "6c", 0, 0, 0.4573], ["V", "3a", 0, 0, 0], ["V", "18h", 0.1651, 0.8349, 0.7413]], "relaxed_in": "r²SCAN", "starting_structure": "a calculated one from the Open Quantum Materials Database"}, "ground_state": {"method": "r²SCAN", "program": "our DFT code", "energy_above_hull_meV_per_atom": 121, "magnetic_order": "none"}, "notes_on_the_results": {"notes": ["Within 1.5 eV of the Fermi level the density of states, per eV and atom and averaged over about 0.1 eV, is highest (2.80) at −0.35 eV. It stays above half of that from −0.88 to +0.08 eV. Within 1.5 eV of the Fermi level it is lowest (0.50) at +0.80 eV."]}, "run_times": {"this_property": ["Our DFT code, r²SCAN single point with density of states, 2 runs (13 atoms, 16×16×16 k-mesh for the density of states, spin-polarised): 3.1 min (9×9×9 k-mesh) and 7.1 min (13×13×13 k-mesh) on 16 vCPUs (AMD EPYC)."]}}